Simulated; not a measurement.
{"formula": "Sr2ScNbO6", "space_group": "P2_1/c", "property": "Seebeck coefficient against doping and temperature", "of": {"carriers": "electrons"}, "method": {"name": "Boltzmann equation at a constant relaxation time, on r²SCAN's bands with spin–orbit coupling", "program": "The DFT code and BoltzTraP2 26.3.1", "known_error": "In our only tests with gaps over 1 eV in r²SCAN, on three oxides and TiCoSb, whose gaps reach 2.2 eV, it fell short of all 14 measured coefficients, typically by a third. Our checks add no k-points between the lines that a note describes, so a value can occasionally be off by several times what they show, above all where many bands cross near an edge, as in a supercell."}, "notes": ["Each mass is that of one parabolic band with as many electrons and the same conductivity or Seebeck coefficient.", "The values without an axis are for grains of all orientations side by side. In so low a symmetry the axes are the conductivity's principal ones, which are found anew at each doping and temperature.", "While one sign of carrier conducts, the coefficient depends on how the relaxation time changes with energy, and not on its length. The second set of values has scattering in proportion to the density of states, which in doped crystals missed measurements by more, nearly always falling short, and sometimes had the wrong sign.", "Doping only moves the Fermi level in the static crystal's bands, which is crude at 10²¹ per cm³. Phonon drag and polarons are left out, and whether the crystal can be so doped or so heated isn't calculated.", "The remaining notes are on the crystal's structure and ground state.", "In a wide-gap oxide of Ti, V, Nb, Ta, Mo or W, the gap in r²SCAN is typically 0 to 15% below the measured edge of absorption, by our tests."], "caution": "Some of these results are doubtful; see the notes after them.", "values": {"net_doping_per_cm3": [1e+18, 1e+19, 1e+20, 1e+21], "seebeck_coefficient_microvolt_per_K": {"300 K": [-595, -401, -233, -96], "600 K": [-726, -528, -334, -152], "900 K": [-776, -578, -380, -188]}, "seebeck_coefficient_with_scattering_by_density_of_states_microvolt_per_K": {"300 K": [-451, -259, -111, -70], "600 K": [-615, -419, -237, -116], "900 K": [-703, -505, -313, -151]}, "seebeck_coefficient_by_axis_microvolt_per_K": {"best conducting": {"300 K": [-582, -388, -239, -96], "600 K": [-728, -530, -335, -152], "900 K": [-776, -578, -381, -188]}, "second": {"300 K": [-603, -409, -222, -97], "600 K": [-722, -524, -332, -153], "900 K": [-776, -578, -381, -189]}, "third": {"300 K": [-600, -407, -238, -97], "600 K": [-728, -530, -334, -152], "900 K": [-775, -576, -379, -188]}}, "conductivity_over_relaxation_time_1e18_per_ohm_m_s": {"300 K": [0.029, 0.29, 2.9, 29], "600 K": [0.028, 0.28, 2.8, 28], "900 K": [0.027, 0.27, 2.7, 27]}, "conductivity_over_relaxation_time_by_axis_1e18_per_ohm_m_s": {"best conducting": {"300 K": [0.031, 0.31, 2.9, 31], "600 K": [0.03, 0.3, 3.0, 30], "900 K": [0.029, 0.29, 2.9, 28]}, "second": {"300 K": [0.029, 0.29, 2.9, 28], "600 K": [0.028, 0.28, 2.8, 27], "900 K": [0.027, 0.27, 2.7, 26]}, "third": {"300 K": [0.027, 0.27, 2.7, 27], "600 K": [0.027, 0.27, 2.7, 27], "900 K": [0.026, 0.26, 2.6, 26]}}, "fermi_level_above_the_conduction_band_bottom_eV": {"300 K": [-0.09, -0.03, 0.04, 0.15], "600 K": [-0.27, -0.15, -0.02, 0.13], "900 K": [-0.47, -0.29, -0.11, 0.1]}, "conductivity_mass_in_electron_masses": {"300 K": [0.97, 0.98, 0.99, 0.98], "600 K": [1.0, 1.0, 1.0, 1.0], "900 K": [1.0, 1.0, 1.0, 1.1]}, "seebeck_mass_in_electron_masses": {"300 K": [2.2, 2.3, 2.7, 3.4], "600 K": [3.0, 3.0, 3.1, 3.1], "900 K": [3.0, 3.0, 3.0, 2.9]}, "highest_power_factor_over_relaxation_time_1e10_W_per_m_K2_s": {"300 K": 28, "600 K": 65, "900 K": 95}, "doping_at_that_power_factor_per_cm3": {"300 K": 7e+20, "600 K": 1e+21, "900 K": 1e+21}, "seebeck_coefficient_at_that_power_factor_microvolt_per_K": {"300 K": -119, "600 K": -152, "900 K": -188}, "gap_of_these_bands_eV": 3.53}, "structure": {"cell": {"a": 5.702, "b": 5.706, "c": 9.861, "beta": 125.27}, "sites": [["Sr", "4e", 0.2541, 0.0212, 0.7499], ["Sc", "2a", 0, 0, 0], ["Nb", "2d", 0.5, 0, 0.5], ["O", "4e", 0.1962, 0.0102, 0.2567], ["O", "4e", 0.2613, 0.7166, 0.0313], ["O", "4e", 0.3163, 0.229, 0.032]], "relaxed_in": "r²SCAN", "starting_structure": "a calculated one from the Materials Project"}, "ground_state": {"method": "r²SCAN", "program": "dft", "energy_above_hull_meV_per_atom": 0, "magnetic_order": "none"}, "notes_on_the_results": {"notes": ["The bands have a gap of 3.53 eV, against a gap of 3.54 eV without spin–orbit coupling.", "Within 0.3 eV of their bottom, the conduction bands have minima at Γ (one valley), at Γ (one valley, 0.04 eV higher), at Γ (one valley, 0.10 eV higher), at the zone-boundary point k = (0.5, 0.5, −0.5) (one valley, 0.14 eV higher) and further off at other points. Here k is in the reciprocal axes of the conventional cell. Valleys with a barrier of under 15 meV between them count as one. Where two bands cross, the interpolation can make the crossing look like a valley.", "The sums count the calculated bands' states within 1.2 eV of the band edges, with BoltzTraP2's limit on the Fermi function's argument (fd._FD_XMAX) set to 60. For the second set, our script finds the mean squared velocity at each energy in bins of 0.005 meV, on up to eight randomly shifted k-meshes.", "BoltzTraP2 interpolated the bands from 1,235 k-points that symmetry leaves distinct, and misses further points near the edges by about 1 meV. The crystal's lattice planes lie up to 8.1 Å apart, so each k-point near a band edge was put on a line of 12 across the zone, at right angles to those planes. As a check, the sums were repeated with lines of half as many, and with a Fourier series that is smoother from one line to the next, each time with other random shifts. That changes the given tables of Seebeck coefficients and conductivities by 2% or less, with a coefficient's size taken as at least 86 μV/K and at most 500.", "The highest power factor is sought among the dopings of 10¹⁷ to 10²¹ per cm³ that give the coefficient the carriers' own sign, and leave the Fermi level within 0.5 eV of the gap. At 600 and 900 K it is still rising at one of those limits."]}, "run_times": {"this_property": ["r²SCAN+SOC single point with band energies, 4 runs (20 atoms, 36 k-points): from 22 s (bands at 48 k-points) to 58 s (bands at 131 k-points) on 16 vCPUs (AMD EPYC), summing to 2.8 min.", "r²SCAN+SOC single point with band energies, 4 runs (20 atoms, 36 k-points): from 2.6 min (bands at 211 k-points) to 4.7 min (bands at 212 k-points) on 16 vCPUs (Intel Xeon), summing to 14 min.", "BoltzTraP2, band interpolation and Boltzmann transport, 3 runs (20 atoms, 21 bands): from 29 s to 68 s (both of those: 1,235 irreducible k-points) on 4 vCPUs, summing to 2.6 min.", "BoltzTraP2, band interpolation and search for valleys (20 atoms, 21 bands, 395 irreducible k-points): 3 s on 4 vCPUs (Intel Xeon).", "Together these used 4.6 vCPU-hours."]}}